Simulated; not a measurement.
{"formula": "NbMnNi2", "space_group": "P4/mmm", "property": "orbital make-up of the electronic states", "method": {"name": "r²SCAN, with Löwdin's projections of the states", "program": "our DFT code", "known_error": "In our tests on 61 crystals, our DFT code and VASP agreed within 0.05 eV on a centre and 1 point on a share nine times in ten, but another choice of orbitals often changes a share by 10 to 60% of itself, and typically moves a centre by 0.1 eV, or by 0.3 for an early metal's d and 0.7 for a metal's p."}, "notes": ["Our DFT code projects the states on free atoms' orbitals, made orthogonal by Löwdin's method, and our own script averages over energy, so counts and shares are approximate.", "A shell's centre is the mean energy of the middle 80% of its filled states, over all its element's atoms, and its marks are the means around their 10% and 90% points. Its count includes its share of the bonds, so a formally empty shell has one too.", "Energies are from the Fermi level, and states are counted down to −12 eV, or −17 for Nb 4d. A shell may have gaps between its marks, so its centre is a mean and needn't be a level. Weight in a distant band can pull a mark far out, and the centre too.", "Densities of states are of both spins, and are converged to about 5%, except beside narrow peaks and in dips. Those at the Fermi level are averaged over about 0.1 eV, so beside a steep edge they take in its tail.", "The rest of the states lies in shells that aren't named, such as most elements' outer s, or in no orbital, as between the atoms. Most metals' empty p shells aren't projected on, so their neighbours' counts and shares take in part of that weight.", "The remaining notes are on the crystal's structure and ground state.", "r²SCAN can give a metal moments that are too large, or that the real one lacks, and can choose the wrong order."], "values": {"filled_shells": {"Nb 4d": {"electrons_per_atom": 4.5, "centre_eV": -3.11, "lower_mark_eV": -5.0, "upper_mark_eV": -0.8}, "Mn 3d": {"electrons_per_atom": 5.8, "centre_eV": -2.56, "lower_mark_eV": -4.4, "upper_mark_eV": -0.8}, "Ni 3d": {"electrons_per_atom": 8.8, "centre_eV": -2.37, "lower_mark_eV": -3.9, "upper_mark_eV": -1.1}}, "states_at_the_fermi_level_per_eV_per_atom": 0.42, "mean_states_per_eV_per_atom_in_ranges_from_the_fermi_level": {"−1.5 to 0 eV": 1.04, "−0.3 to 0 eV": 0.46, "0 to 0.3 eV": 0.39, "0 to 1.5 eV": 0.97}, "shares_at_the_fermi_level_percent": {"Ni 3d": 42, "Nb 4d": 25, "Mn 3d": 22, "the rest": 10}, "states_at_the_fermi_level_per_eV_per_atom_of_its_element": {"Nb 4d": 0.42, "Mn 3d": 0.37, "Ni 3d": 0.35}}, "structure": {"cell": {"a": 3.669, "c": 3.756}, "sites": [["Nb", "1a", 0, 0, 0], ["Mn", "1c", 0.5, 0.5, 0], ["Ni", "2e", 0, 0.5, 0.5]], "relaxed_in": "r²SCAN", "starting_structure": "a calculated one from the Alexandria database"}, "ground_state": {"method": "r²SCAN", "program": "our DFT code", "energy_above_hull_meV_per_atom": 101, "magnetic_order": "ferrimagnetic"}, "notes_on_the_results": {"notes": ["Within 1.5 eV of the Fermi level the density of states, per eV and atom and averaged over about 0.1 eV, is highest (1.89) at the lower end of that range. Within 1.5 eV of the Fermi level it is lowest (0.37) at +0.20 eV."]}, "run_times": {"this_property": ["Our DFT code, r²SCAN single point with density of states (4 atoms, 10×10×10 k-mesh, 18×18×18 k-mesh for the density of states, spin-polarised): 56 s on 4 vCPUs (AMD EPYC)."]}}